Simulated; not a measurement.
{"formula": "SrScO(BO3)", "space_group": "Pnma", "property": "dielectric response", "method": {"name": "r²SCAN perturbation theory, at 0 K", "program": "dft", "known_error": "In our tests against measurements, in r²SCAN, electronic permittivities under 5, in transition metals' compounds, were typically 10% off (4 crystals), and static ones under 20 were 4% off (85, mostly measured at room temperature)."}, "notes": ["The indices and the reflectance, at normal incidence, hold well below the gap and above the vibrations, and the polarisability is by Clausius and Mossotti's relation. A single permittivity is a mean over directions, and the single index and the reflectance follow from the mean electronic permittivity. The principal indices are listed lowest first, and the birefringence is their spread.", "Tensors have x along a and y in the plane of a and b, and a Born tensor is that of the atom at its site's listed position, with a row for each direction of the field. An element's sites are numbered in the structure's order.", "The listed frequencies are harmonic, at Γ and transverse, with each degenerate set given once. Stability away from Γ wasn't calculated.", "The remaining notes are on the crystal's structure and ground state.", "The gap in r²SCAN is typically 20 to 30% too narrow, by our tests."], "values": {"static_permittivity": 12.2, "electronic_permittivity": 3.31, "ionic_permittivity": 8.89, "refractive_index": 1.82, "principal_refractive_indices": [1.81, 1.813, 1.838], "birefringence": 0.028, "reflectance_below_the_gap": 0.085, "electronic_polarisability_Å3_per_formula_unit": 9.11, "static_permittivity_tensor": [[9.82, 0, 0], [0, 16.9, 0], [0, 0, 9.93]], "electronic_permittivity_tensor": [[3.38, 0, 0], [0, 3.29, 0], [0, 0, 3.28]], "born_charges_e": [{"site": "Sr", "mean": 2.53, "tensor": [[2.75, 0, -0.1], [0, 2.27, 0], [-0.21, 0, 2.57]]}, {"site": "Sc", "mean": 3.65, "tensor": [[3.47, 0, 0.46], [0, 4.35, 0], [0.42, 0, 3.13]]}, {"site": "B", "mean": 2.16, "tensor": [[2.91, 0, 0.32], [0, 0.51, 0], [0.01, 0, 3.06]]}, {"site": "O1", "mean": -2.33, "tensor": [[-2.08, 0, -0.17], [0, -2.81, 0], [-0.04, 0, -2.11]]}, {"site": "O2", "mean": -1.95, "tensor": [[-2.75, 0, 0.04], [0, -1.33, 0], [0.09, 0, -1.77]]}, {"site": "O3", "mean": -2.0, "tensor": [[-2.01, 0, -0.05], [0, -1.23, 0], [0.06, 0, -2.75]]}, {"site": "O4", "mean": -2.06, "tensor": [[-2.3, 0, -0.82], [0, -1.75, 0], [-0.68, 0, -2.12]]}], "infrared_active_frequencies_cm-1": [97, 102, 108, 167, 179, 191, 200, 201, 212, 244, 249, 252, 273, 283, 319, 339, 364, 473, 496, 501, 553, 605, 611, 632, 634, 720, 944, 944, 1191, 1259, 1288, 1326], "permittivity_that_each_adds": [0.01, 0.02, 0.02, 3.16, 0.03, 0.05, 0.07, 0.1, 1.19, 0.42, 0.0, 0.41, 0.02, 0.5, 0.66, 0.29, 0.87, 0.39, 0.23, 0.04, 0.0, 0.0, 0.0, 0.0, 0.0, 0.06, 0.0, 0.0, 0.16, 0.16, 0.01, 0.02], "other_optical_frequencies_cm-1": [59, 75, 77, 82, 136, 142, 144, 146, 160, 169, 177, 180, 190, 192, 227, 227, 234, 238, 242, 245, 250, 255, 259, 261, 285, 291, 301, 365, 365, 401, 420, 420, 437, 439, 522, 526, 606, 608, 624, 626, 719, 719, 719, 943, 944, 1198, 1295, 1318, 1376], "highest_polar_longitudinal_frequency_cm-1": 1362}, "structure": {"cell": {"a": 10.746, "b": 3.389, "c": 9.623}, "sites": [["Sr", "4c", 0.0913, 0.25, 0.1544], ["Sc", "4c", 0.11, 0.25, 0.5596], ["B", "4c", 0.1954, 0.25, 0.8595], ["O", "4c", -0.007, 0.25, 0.3878], ["O", "4c", 0.0704, 0.25, 0.8845], ["O", "4c", 0.2435, 0.25, 0.7264], ["O", "4c", 0.2759, 0.25, 0.9734]], "relaxed_in": "r²SCAN", "starting_structure": "a guess, made by putting other elements into a known structure and scaling its cell"}, "ground_state": {"method": "r²SCAN", "program": "dft", "energy_above_hull_meV_per_atom": 31, "magnetic_order": "none"}, "notes_on_the_results": {"notes": ["Of the 8.89 that the ions add to the mean permittivity, 3.16 comes from the vibration at 167 cm⁻¹ (kinetic energy 68% O and 22% Sc), 1.19 from that at 212 cm⁻¹ (61% O and 31% Sr) and 0.87 from that at 364 cm⁻¹ (86% O and 13% Sc). The polar vibrations' mean frequency, weighted by what each adds and taken over inverse squares, is 219 cm⁻¹.", "The lowest optical vibration's kinetic energy is 57% Sr, 27% O and 16% Sc, and the highest one's 71% B and 28% O.", "The structure's symmetry forbids piezoelectricity."]}, "run_times": {"this_property": ["r²SCAN DFPT Γ-point phonons, permittivity and Born charges with their ground state (28 atoms, 32 k-points, further k-points of its own for the field's response): 58 s on 16 vCPUs (AMD EPYC)."]}}